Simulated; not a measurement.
{"formula": "Gd5Ru2O12", "space_group": "C2/m", "property": "phonon spectrum", "method": {"name": "harmonic phonons by finite displacements in r²SCAN", "program": "The DFT code for the forces and phonopy 4.13 for the interpolation, with our own scripts for the force constants and sums", "known_error": "In our tests of r²SCAN on magnetic insulators, mostly with a U, the highest optical frequency at Γ, without any longitudinal shift, was typically 1% from the measured one and at worst 35% (17 crystals), and the entropy, which lacks the spins' part, up to 22% too low (4)."}, "notes": ["The force constants are from frozen waves at 8 distinct wavevectors, on a superlattice that is at least 11 Å across.", "Its magnetic state has less symmetry than its space group, as has any distortion that comes with it, which can split modes, and where it makes two kinds of one named point, the softer is listed.", "The LO–TO splitting is from Born charges and ε∞ found by perturbation theory with PBEsol+U, on the crystal as relaxed in PBEsol+U, with a U of 3.5 eV on Ru, so the longitudinal modes and the highest frequency are less sure than the rest.", "The sums over the modes are given whether or not the crystal survives to each temperature, and leave out anharmonicity, thermal expansion and the spins' part.", "An instability between the calculated wavevectors could be missed, as could a weak one to a uniform strain.", "The Debye temperature is that of a Debye spectrum with the same mean frequency, and can lie far from the usual one, which rests on the sound waves.", "The dispersion's lines are in the reciprocal axes of the conventional cell, and run from Γ up to the wave that doubles the primitive cell. A point with * is interpolated, which is least sure for the lowest branches, and can make a real mode imaginary. At ζ = 0 the longitudinal modes have their shift for that direction. The moments make some equivalent directions unlike. Each line is only one of those, and its indices don't say which.", "Wavevectors q are in the reciprocal axes of the conventional cell.", "The remaining notes are on the crystal's structure and ground state.", "r²SCAN can choose the wrong magnetic order, or give one to a crystal that really has none."], "caution": "The crystal's structure or ground state is in some doubt; see the notes after the results.", "structure": {"cell": {"a": 12.471, "b": 5.846, "c": 7.429, "beta": 107.47}, "sites": [["Gd", "2a", 0, 0, 0], ["Gd", "4i", 0.304, 0, 0.1412], ["Gd", "4i", 0.3097, 0, 0.6697], ["Ru", "4h", 0, 0.2356, 0.5], ["O", "4i", 0.0003, 0, 0.69], ["O", "4i", 0.4996, 0, 0.3228], ["O", "8j", 0.1539, 0.2507, 0.0756], ["O", "8j", 0.162, 0.2564, 0.5811]], "relaxed_in": "r²SCAN", "starting_structure": "a calculated one from the Open Quantum Materials Database"}, "values": {"has_imaginary_modes": false, "highest_frequency_cm-1": 716, "optical_frequencies_at_gamma_cm-1": [94, 96, 108, 111, 118, 120, 130, 135, 140, 144, 168, 173, 183, 185, 190, 201, 228, 230, 278, 288, 293, 299, 299, 305, 314, 316, 324, 325, 330, 339, 348, 369, 374, 389, 396, 411, 432, 436, 443, 450, 465, 472, 473, 487, 497, 501, 520, 550, 584, 594, 623, 643, 665, 714], "frequencies_at_zone_boundary_cm-1": {"q = (0, 0, 1/2)": [59, 62, 63, 69, 111, 111, 118, 120, 127, 128, 134, 135, 144, 146, 180, 182, 191, 196, 206, 222, 227, 280, 287, 290, 292, 308, 308, 309, 312, 321, 331, 348, 357, 358, 376, 377, 386, 403, 435, 438, 442, 450, 456, 471, 475, 480, 495, 497, 499, 535, 541, 584, 605, 624, 638, 709, 712], "q = (1, 0, 0)": [69, 76, 78, 81, 91, 96, 122, 125, 126, 128, 130, 140, 141, 144, 187, 188, 190, 197, 213, 218, 219, 279, 287, 290, 300, 301, 312, 314, 320, 324, 324, 333, 355, 359, 362, 372, 381, 402, 433, 439, 442, 448, 452, 458, 473, 484, 497, 499, 521, 530, 532, 547, 640, 649, 666, 708, 715], "q = (1, 0, 1/2)": [71, 79, 81, 92, 99, 104, 107, 119, 127, 129, 139, 155, 158, 170, 172, 172, 185, 187, 194, 206, 216, 288, 293, 294, 298, 299, 308, 309, 310, 322, 336, 346, 350, 366, 366, 370, 384, 403, 428, 432, 440, 445, 448, 472, 473, 481, 495, 508, 509, 532, 534, 548, 615, 649, 679, 709, 710], "q = (1/2, 1/2, 1/2)": [76, 86, 94, 95, 106, 111, 111, 113, 125, 140, 144, 144, 154, 155, 169, 173, 183, 194, 217, 218, 225, 231, 289, 294, 301, 315, 317, 330, 330, 344, 360, 364, 364, 374, 377, 383, 389, 398, 402, 426, 434, 437, 446, 449, 473, 481, 484, 508, 516, 528, 546, 589, 612, 625, 654, 676, 689], "q = (1/2, 1/2, 0)": [81, 82, 83, 90, 99, 103, 113, 115, 116, 117, 128, 153, 155, 165, 179, 180, 184, 194, 213, 220, 228, 230, 281, 286, 307, 308, 323, 338, 346, 355, 359, 363, 365, 370, 375, 382, 388, 389, 408, 421, 434, 439, 444, 455, 455, 462, 492, 509, 517, 527, 555, 607, 611, 626, 658, 664, 700]}, "dispersion_cm-1": {"(ζ, 0, 0)": {"ζ = 0": [0, 0, 0, 94, 96, 108, 111, 118, 121, 130, 137, 139, 144, 168, 173, 183, 189, 190, 216, 228, 230, 278, 288, 293, 299, 299, 305, 314, 320, 325, 330, 339, 348, 348, 369, 374, 389, 401, 432, 436, 442, 443, 450, 465, 473, 487, 497, 501, 507, 520, 562, 584, 623, 639, 665, 694, 714], "ζ = 1/2*": [40, 41, 84, 90, 90, 106, 107, 117, 119, 130, 133, 136, 139, 166, 180, 182, 190, 199, 213, 220, 223, 279, 289, 294, 296, 300, 309, 313, 318, 325, 330, 344, 345, 352, 367, 375, 384, 401, 431, 432, 441, 449, 450, 463, 473, 494, 495, 498, 505, 529, 553, 557, 639, 641, 667, 699, 716], "ζ = 1": [69, 76, 78, 81, 91, 96, 122, 125, 126, 128, 130, 140, 141, 144, 187, 188, 190, 197, 213, 218, 219, 279, 287, 290, 300, 301, 312, 314, 320, 324, 324, 333, 355, 359, 362, 372, 381, 402, 433, 439, 442, 448, 452, 458, 473, 484, 497, 499, 521, 530, 532, 547, 640, 649, 666, 708, 715]}, "(0, ζ, 0)": {"ζ = 0": [0, 0, 0, 96, 97, 108, 111, 118, 120, 130, 135, 140, 144, 168, 173, 183, 185, 190, 201, 228, 230, 280, 288, 295, 299, 299, 313, 316, 324, 325, 330, 338, 340, 348, 369, 374, 389, 396, 411, 436, 440, 443, 450, 465, 472, 487, 497, 501, 520, 550, 569, 584, 594, 643, 658, 665, 714], "ζ = 1/2*": [76, 78, 85, 91, 98, 101, 109, 113, 113, 128, 137, 148, 160, 163, 169, 182, 188, 193, 214, 221, 228, 230, 284, 288, 306, 318, 324, 325, 341, 356, 358, 361, 364, 373, 376, 382, 389, 390, 412, 415, 434, 439, 444, 458, 459, 460, 493, 512, 515, 532, 561, 571, 626, 641, 647, 666, 699], "ζ = 1": [69, 76, 78, 81, 91, 96, 122, 125, 126, 128, 130, 140, 141, 144, 187, 188, 190, 197, 213, 218, 219, 279, 287, 290, 300, 301, 312, 314, 320, 324, 324, 333, 355, 359, 362, 372, 381, 402, 433, 439, 442, 448, 452, 458, 473, 484, 497, 499, 521, 530, 532, 547, 640, 649, 666, 708, 715]}, "(0, 0, ζ)": {"ζ = 0": [0, 0, 0, 94, 96, 108, 111, 118, 121, 130, 137, 139, 144, 168, 173, 183, 190, 193, 211, 228, 230, 278, 289, 293, 299, 299, 305, 314, 318, 325, 330, 339, 348, 369, 373, 374, 389, 400, 432, 436, 443, 450, 465, 466, 473, 485, 487, 497, 501, 520, 550, 584, 594, 623, 665, 686, 714], "ζ = 1/4*": [32, 36, 65, 83, 90, 112, 114, 118, 120, 130, 137, 139, 145, 166, 174, 179, 193, 193, 208, 225, 228, 279, 288, 291, 295, 303, 309, 311, 312, 323, 331, 343, 359, 364, 366, 380, 387, 402, 435, 436, 443, 450, 460, 469, 472, 482, 493, 496, 500, 526, 547, 584, 599, 623, 650, 699, 714], "ζ = 1/2": [59, 62, 63, 69, 111, 111, 118, 120, 127, 128, 134, 135, 144, 146, 180, 182, 191, 196, 206, 222, 227, 280, 287, 290, 292, 308, 308, 309, 312, 321, 331, 348, 357, 358, 376, 377, 386, 403, 435, 438, 442, 450, 456, 471, 475, 480, 495, 497, 499, 535, 541, 584, 605, 624, 638, 709, 712]}}, "density_of_states": {"bin_width_cm-1": 40, "percent_of_modes": [0, 3, 11, 9, 9, 4, 1, 11, 8, 9, 6, 7, 6, 4, 1, 3, 3, 3]}, "mean_frequency_cm-1": 328, "mean_frequency_by_element_cm-1": {"Gd": 138, "Ru": 262, "O": 418}, "debye_temperature_of_the_mean_frequency_K": 630, "widest_gap_cm-1": 0, "zero_point_energy_meV_per_atom": 61.0, "vibrational_free_energy_meV_per_atom": {"50 K": 61, "100 K": 59, "200 K": 49, "298 K": 32, "600 K": -59, "1000 K": -237}, "vibrational_entropy_J_per_K_mol_atoms": {"50 K": 1.4, "100 K": 5.3, "200 K": 13.6, "298 K": 20.8, "600 K": 36.1, "1000 K": 48.4}, "isochoric_heat_capacity_J_per_K_mol_atoms": {"50 K": 3.2, "100 K": 8.3, "200 K": 16.0, "298 K": 19.8, "600 K": 23.4, "1000 K": 24.4}, "isochoric_specific_heat_at_298_K_J_per_g_K": 0.318, "mean_on_site_force_constant_N_per_m": {"Gd": 213, "Ru": 539, "O": 183}, "rms_displacement_along_one_axis_at_298_K_Å": {"Gd": 0.065, "Ru": 0.057, "O": 0.077}, "rms_displacement_along_one_axis_at_0_K_Å": {"Gd": 0.03, "Ru": 0.03, "O": 0.054}, "rms_displacement_by_axis_at_298_K_Å": {"Gd": {"a": 0.063, "b": 0.067, "c": 0.064}, "Ru": {"a": 0.055, "b": 0.057, "c": 0.059}, "O": {"a": 0.077, "b": 0.076, "c": 0.078}}}, "ground_state": {"method": "r²SCAN", "program": "dft", "energy_above_hull_meV_per_atom": 0, "magnetic_order": "antiferromagnetic"}, "notes_on_the_results": {"notes": ["The optical frequencies at Γ are without the shift of the longitudinal modes, which takes none above the highest.", "The zone's boundary is listed only where a wave doubles the cell. The softest mode there has 91% of its kinetic energy on Gd, and moves the atoms mostly along b. Gd moves furthest.", "The spectrum has no gap wider than 6 cm⁻¹.", "The forces are those of its calculated antiferromagnetic order at 0 K.", "The remaining notes are on the crystal's structure and ground state.", "Without a U, the gap in r²SCAN of a compound with moments on an open d shell can be several times too narrow.", "The ground state leaves out spin–orbit coupling, which is strong on Ru, and can change or remove the moments, and with them the order and any gap."]}, "run_times": {"this_property": ["r²SCAN single point, 271 runs (spin-polarised): from 48 s (38 atoms, 72 k-points) to 3.6 min (76 atoms, 36 k-points) on 16 vCPUs (AMD EPYC), summing to 9.9 h.", "PBEsol+U single point, 2 runs (38 atoms, spin-polarised): 9 s (18 k-points) and 42 s (80 k-points) on 16 vCPUs (AMD EPYC).", "PBEsol+U relaxation (38 atoms, 18 k-points, spin-polarised, 6 steps): 32 s on 16 vCPUs (AMD EPYC).", "PBEsol+U single point with band energies, 2 runs (38 atoms, 80 k-points, spin-polarised): 56 s (bands at 38 k-points) and 91 s (bands at 105 k-points) on 16 vCPUs (AMD EPYC).", "PBEsol+U DFPT permittivity and Born charges with their ground state (38 atoms, 60 k-points, 96-point k-mesh for the field's response in a reduced basis, spin-polarised): 19 min on 32 vCPUs (AMD EPYC).", "phonopy, phonon spectrum and thermal properties from given force constants (19 atoms): 10 s on 4 vCPUs (AMD EPYC).", "phonopy, phonon density of states from given force constants (19 atoms): 6 s on 4 vCPUs (AMD EPYC).", "phonopy, phonon dispersion from given force constants (19 atoms): 2 s on 4 vCPUs (AMD EPYC).", "Together these used 170 vCPU-hours."]}}